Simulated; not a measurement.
{"formula": "K2HgSiS4", "space_group": "C2", "property": "band gap", "method": {"name": "HSE06, without phonons or spin–orbit coupling, but for the values that name the coupling", "program": "dft", "known_error": "In our tests on 150 semiconductors to which it gave 1 to 4 eV, HSE06 missed the measured gap by 0.3 eV on average, and was up to about 1 eV too narrow in ionic ones."}, "notes": ["The change that spin–orbit coupling makes to the gap is from HSE06 made self-consistent with it.", "Coordinates of k are in the reciprocal axes of the conventional cell."], "values": {"band_gap_eV": 3.22, "gap_type": "indirect", "valence_top_at": "zone-boundary point k = (0, 1, 0)", "conduction_bottom_at": "Γ", "least_direct_gap_eV": 3.68, "least_direct_gap_at": "zone-boundary point k = (1, 0, −0.5)", "band_gap_with_spin_orbit_eV": 3.22, "least_direct_gap_with_spin_orbit_eV": 3.67}, "structure": {"cell": {"a": 9.877, "b": 7.876, "c": 6.868, "beta": 131.14}, "sites": [["K", "2a", 0, 0, 0], ["K", "2b", 0, 0.8653, 0.5], ["Hg", "2a", 0, 0.5188, 0], ["Si", "2b", 0, 0.3525, 0.5], ["S", "4c", 0.1523, 0.5168, 0.4484], ["S", "4c", 0.1862, 0.2224, 0.8513]], "relaxed_in": "r²SCAN+rVV10", "starting_structure": "a calculated one from the Alexandria database"}, "ground_state": {"method": "r²SCAN+rVV10", "program": "dft", "energy_above_hull_meV_per_atom": 21, "band_gap_eV": 2.57, "band_gap_with_spin_orbit_eV": 2.56, "magnetic_order": "none"}, "run_times": {"this_property": ["HSE06 single point with band energies, 2 runs (8 atoms): 15 s (3×3×3 k-mesh, bands at 2 k-points) and 18 s (45 k-points, bands at 7 k-points) on 16 vCPUs (Intel Xeon).", "HSE06+SOC single point with band energies (8 atoms, 3×3×3 k-mesh, bands at 2 k-points): 77 s on 16 vCPUs (Intel Xeon).", "Together these used 29 vCPU-minutes."]}}